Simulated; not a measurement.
{"property": "binding energies and charge levels of a defect pair", "host": "rhombohedral LaAlO₃", "formula": "LaAlO3", "space_group": "R-3c", "defect": "Ca on a site of La next to N on a site of O", "symbol": "Ca_La–N_O", "method": "The defects' values and the gaps are calculated by DFT, and not measured. The main ones are the hybrid HSE06's, with PBE0's and r²SCAN's beside them where those were obtained. The program is the DFT code, a plane-wave PAW code, at 420 eV, with one mean-value k-point in each supercell. In every functional the cell is held at r²SCAN's lattice, and the host's sites and the distances between them are r²SCAN's. At each charge r²SCAN relaxed many starts in the small cell (sites, bonds made or broken, spins and random moves), and the best of those in the main cell. HSE06 then relaxed the best few at the charges that might be stable, with further starts where a carrier might settle on one atom. PBE0, whose gap is wider, relaxed HSE06's lowest states again. Charged cells have Kumagai and Oba's correction (Phys. Rev. B 89, 195205), by our own code, with the static permittivity. Band edges are the perfect crystal's in the same functional, a hybrid's from a coarse mesh plus r²SCAN's change to a fine one, and they aren't shifted to the measured gap. A hybrid's band edges have the atoms where its own relaxed perfect supercell has them. As a check of the size, r²SCAN's lowest structures were relaxed again in the large cell. There is no spin–orbit coupling, dispersion term or vibrational energy. Each run's spin is collinear and fixed. Open shells with no net spin were tried only on dangling bonds in a covalent crystal, or where some moments had turned over by themselves. Holes on separate anions were mostly tried only with parallel spins, so their net spin is undecided.", "known_error": "Against 60 measured levels of pairs, most of them in Si and none a deep one in an oxide, this method's HSE06 missed by 0.09 eV on average and by at most 0.42, so close levels or spins may be in the wrong order, and 14 of the 60 came out metastable or at or beyond a band's edge. Against 18 measured binding energies HSE06 missed by 0.21 eV on average and by at most 0.74, nearly always binding too strongly. Other functionals' values weren't checked against measurements. Levels in wide-gap oxides and nitrides are probably less sure, since they move with the share of exact exchange. The large cell moved about 95% of r²SCAN's levels and bindings by 0.09 eV or less, though it tends to move a layered host's further. Searching 61 defects again, with three times the random moves, found a lower state in HSE06 for 5 of them, by 0.2 to 0.5 eV, and at 7 of 183 stable charges.", "definitions": "The two parts are nearest neighbours of their kinds of site, and an interstitial lies beside its partner or on an atom beside it. A binding energy is the separate parts' energy less the pair's, so it's positive where they attract. At a fixed charge the parts share it in the cheapest way that their counted states allow, which may leave a hole (h⁺) or an electron (e⁻) to the crystal. At a given Fermi level each has its own stable charge, and electrons come and go at that level. A neutral defect is the lowest of its neutral state and its charged ones with their carriers given to the crystal, at the band's edge or self-trapped. Each charge has the lowest sites, shape and spin that were found for it, so a level may join states on unlike sites. Levels are thermodynamic. Stable charges, structures and unlabelled values are HSE06's. A level at or just beyond an edge is of a localised state, and may lie inside the real gap, above all where HSE06's is too narrow. Another functional's values are for the same charges, from its own valence band, and may lie outside its own gap. They're left out where no such state was obtained in it, or its lowest isn't counted. A state isn't counted if a carrier has over 30% of its weight spread on the far half of the atoms, so shallow, hydrogen-like levels are missing, and such a donor or acceptor shows as charged across the gap. Nor is one in which the host breaks down at an extreme charge, by joining its anions with more holes than the parts bring or by further atoms leaving their sites, though most that have a milder charge's shape do count, as do most pairs with v_O at +2. Such states weren't searched in full. Where a note says that a state is so much lower as another defect, with its parts further apart or in a distorted cell, that is before any charge correction. A state's energy is its cell's less the perfect cell's, with its electrons exchanged at the valence band's top and no reservoir for its atoms. Its nearest atoms are in Å from its middle. An atom's moment is the spin in its share of the cell, which can be a neighbour's dangling bond's. A small v is a vacancy.", "notes_with_values_in_HSE06_unless_they_name_another_method": ["Some of these results are doubtful; see the notes after them."], "band_gap_eV": {"HSE06": 5.46, "PBE0": 6.2, "r2SCAN": 4.4}, "binding_energies": {"at_fixed_charge": [{"reaction": "Ca_La(+1) + N_O(+4) + h⁺ → Ca_La–N_O(+6)", "binding_eV": {"HSE06": 2.18}}, {"reaction": "Ca_La(+1) + N_O(+4) → Ca_La–N_O(+5)", "binding_eV": {"HSE06": 2.14, "PBE0": 2.17}}, {"reaction": "Ca_La(0) + N_O(+4) → Ca_La–N_O(+4)", "binding_eV": {"HSE06": 2.17, "PBE0": 2.19}}, {"reaction": "Ca_La(-1) + N_O(+4) → Ca_La–N_O(+3)", "binding_eV": {"HSE06": 1.85, "PBE0": 1.86, "r2SCAN": 1.55}}, {"reaction": "Ca_La(-1) + N_O(+3) → Ca_La–N_O(+2)", "binding_eV": {"HSE06": 0.94, "PBE0": 0.95, "r2SCAN": 1.03, "r2SCAN_in_the_large_cell": 0.96}}, {"reaction": "Ca_La(-1) + N_O(+2) → Ca_La–N_O(+1)", "binding_eV": {"HSE06": 0.85, "PBE0": 0.85, "r2SCAN": 0.85, "r2SCAN_in_the_large_cell": 0.82}}, {"reaction": "Ca_La(-1) + N_O(0) → Ca_La–N_O(-1)", "binding_eV": {"HSE06": 0.03, "PBE0": 0.03, "r2SCAN": 0.03, "r2SCAN_in_the_large_cell": 0.03}}, {"reaction": "Ca_La(-1) + N_O(-1) → Ca_La–N_O(-2)", "binding_eV": {"HSE06": -0.21, "PBE0": -0.21, "r2SCAN": -0.21, "r2SCAN_in_the_large_cell": -0.2}}], "by_fermi_level_in_HSE06": [{"fermi_level": "the valence band's top", "reaction": "Ca_La(+1) + N_O(+4) → Ca_La–N_O(+6) + e⁻", "binding_eV": {"HSE06": 2.18}}, {"fermi_level": "mid-gap", "reaction": "Ca_La(-1) + N_O(-1) → Ca_La–N_O(-2)", "binding_eV": {"HSE06": -0.21}}, {"fermi_level": "the conduction band's bottom", "reaction": "Ca_La(-1) + N_O(-1) → Ca_La–N_O(-2)", "binding_eV": {"HSE06": -0.21}}], "between_neutral_defects_in_HSE06": {"binding_eV": {"HSE06": 1.37}, "with_their_carriers_in_the_crystal": []}, "further_apart_in_r2SCAN": {"charge": -2, "about": "Some pairings beyond nearest neighbours, on the nearest pair's kinds of site, each relaxed once at its spin, with no search. A negative energy means that it's bound more strongly.", "pairings": [{"sites_apart_Å": 4.56, "energy_above_the_nearest_pair_eV": {"r2SCAN": -0.08}}, {"sites_apart_Å": 4.64, "energy_above_the_nearest_pair_eV": {"r2SCAN": -0.08}}, {"sites_apart_Å": 4.65, "energy_above_the_nearest_pair_eV": {"r2SCAN": -0.09}}, {"sites_apart_Å": 4.74, "energy_above_the_nearest_pair_eV": {"r2SCAN": -0.09}}]}}, "stable_charges_in_HSE06": [6, 5, 4, 3, 2, 1, -1, -2], "charge_transition_levels": [{"transition": "(+6/+5)", "above_valence_band_eV": {"HSE06": 0.04, "PBE0": 0.4}, "below_conduction_band_in_HSE06_eV": 5.42}, {"transition": "(+5/+4)", "above_valence_band_eV": {"HSE06": 0.11, "PBE0": 0.47}, "below_conduction_band_in_HSE06_eV": 5.36}, {"transition": "(+4/+3)", "above_valence_band_eV": {"HSE06": 0.58, "PBE0": 0.97, "r2SCAN": -0.2, "r2SCAN_in_the_large_cell": -0.15}, "below_conduction_band_in_HSE06_eV": 4.88}, {"transition": "(+3/+2)", "above_valence_band_eV": {"HSE06": 1.4, "PBE0": 1.78, "r2SCAN": 0.58, "r2SCAN_in_the_large_cell": 0.52}, "below_conduction_band_in_HSE06_eV": 4.06}, {"transition": "(+2/+1)", "above_valence_band_eV": {"HSE06": 1.44, "PBE0": 1.82, "r2SCAN": 0.55, "r2SCAN_in_the_large_cell": 0.56}, "below_conduction_band_in_HSE06_eV": 4.02}, {"transition": "(+1/-1)", "above_valence_band_eV": {"HSE06": 1.73, "PBE0": 2.11, "r2SCAN": 0.85, "r2SCAN_in_the_large_cell": 0.87}, "below_conduction_band_in_HSE06_eV": 3.73}, {"transition": "(-1/-2)", "above_valence_band_eV": {"HSE06": 2.18, "PBE0": 2.58, "r2SCAN": 1.5, "r2SCAN_in_the_large_cell": 1.5}, "below_conduction_band_in_HSE06_eV": 3.28}], "levels_of_metastable_charges_between": [{"transition": "(+1/0)", "above_valence_band_eV": {"HSE06": 1.86, "r2SCAN": 0.83}, "below_conduction_band_in_HSE06_eV": 3.61}, {"transition": "(0/-1)", "above_valence_band_eV": {"HSE06": 1.61, "r2SCAN": 0.87}, "below_conduction_band_in_HSE06_eV": 3.86}], "parts_alone": {"Ca_La": {"stable_charges_in_HSE06": [1, 0, -1], "charge_transition_levels": [{"transition": "(+1/0)", "above_valence_band_eV": {"HSE06": 0.13, "PBE0": 0.49}, "below_conduction_band_in_HSE06_eV": 5.33}, {"transition": "(0/-1)", "above_valence_band_eV": {"HSE06": 0.27, "PBE0": 0.63}, "below_conduction_band_in_HSE06_eV": 5.2}]}, "N_O": {"stable_charges_in_HSE06": [4, 3, 0, -1], "charge_transition_levels": [{"transition": "(+4/+3)", "above_valence_band_eV": {"HSE06": 0.5, "PBE0": 0.88, "r2SCAN": 0.05}, "below_conduction_band_in_HSE06_eV": 4.97}, {"transition": "(+3/0)", "above_valence_band_eV": {"HSE06": 1.33, "PBE0": 1.71, "r2SCAN": 0.42, "r2SCAN_in_the_large_cell": 0.46}, "below_conduction_band_in_HSE06_eV": 4.13}, {"transition": "(0/-1)", "above_valence_band_eV": {"HSE06": 1.95, "PBE0": 2.34, "r2SCAN": 1.26, "r2SCAN_in_the_large_cell": 1.26}, "below_conduction_band_in_HSE06_eV": 3.52}], "levels_of_metastable_charges_between": [{"transition": "(+3/+2)", "above_valence_band_eV": {"HSE06": 1.35, "PBE0": 1.72, "r2SCAN": 0.37, "r2SCAN_in_the_large_cell": 0.42}, "below_conduction_band_in_HSE06_eV": 4.12}, {"transition": "(+2/+1)", "above_valence_band_eV": {"HSE06": 1.39, "PBE0": 1.76, "r2SCAN": 0.25, "r2SCAN_in_the_large_cell": 0.31}, "below_conduction_band_in_HSE06_eV": 4.08}, {"transition": "(+1/0)", "above_valence_band_eV": {"HSE06": 1.26, "PBE0": 1.64, "r2SCAN": 0.63, "r2SCAN_in_the_large_cell": 0.63}, "below_conduction_band_in_HSE06_eV": 4.21}]}}, "states": [{"method": "HSE06", "charge": 6, "stable_for_fermi_levels_eV": [0.0, 0.04], "net_spin_μB": 0, "structure": "One Ca lies 0.61 Å from a 12-fold site of La, with 8 O at 2.22 to 2.57 Å, 1 N at 2.50 Å and 1 Al at 2.87 Å. One N lies between the sites, with 3 O at 1.23 to 1.24 Å, 1 Ca at 2.50 Å and 1 La at 2.66 Å. A 6-fold site of O is empty, 3.16 Å from the Ca and 2.89 Å from the N. Those two atoms are 2.50 Å apart. Of the host's other atoms, these have drawn apart: Al–O from 1.90 to 2.60 Å and O–Al from 1.90 to 2.58 Å.", "energy_eV": {"HSE06": 4621.052}, "of_which_Kumagai_Oba_correction_eV": 1.722, "nearest_atoms": ["Ca 1.32 -0.57 0.78", "N 0.47 0.81 -1.12", "O 0.03 -0.31 -1.40", "O 0.04 1.46 -0.16", "O 1.32 1.32 -1.86", "Al -1.74 1.39 1.71", "Al -1.73 -2.09 -0.73", "O 1.22 -1.84 2.59", "O -2.65 -0.88 -1.63", "O -2.65 1.86 0.27", "O 3.59 -0.22 0.31", "O 2.35 0.64 2.56", "O 2.37 -2.65 0.28", "O -0.35 -2.25 0.38", "O -0.38 0.37 2.24", "Al 1.22 3.18 -0.72", "Al 1.22 -0.38 -3.23", "La -4.45 -0.26 0.37", "La -1.94 1.46 -2.06", "O -3.03 0.64 2.61", "O -3.00 -2.71 0.29", "O -0.26 3.44 -1.82", "La -1.63 -1.88 2.64", "O -0.24 0.58 -3.85", "O 2.41 2.28 0.34", "O 2.38 -1.10 -2.01"]}, {"method": "HSE06", "charge": 5, "stable_for_fermi_levels_eV": [0.04, 0.11], "net_spin_μB": 1, "structure": "One Ca lies 0.59 Å from a 12-fold site of La, with 8 O at 2.24 to 2.67 Å, 1 N at 2.32 Å and 2 Al at 2.88 Å. One N lies between the sites, with 3 O at 1.31 Å, 1 Ca at 2.32 Å and 1 La at 2.77 Å. A 6-fold site of O is empty, 3.15 Å from the Ca and 2.93 Å from the N. Those two atoms are 2.32 Å apart. Of the host's other atoms, these have drawn apart: Al–O from 1.90 to 2.55 Å and O–Al from 1.90 to 2.54 Å. Its largest moments, in μB, are 0.41 on N, 0.19 on O, 0.19 on O and 0.14 on O.", "energy_eV": {"HSE06": 4621.093}, "of_which_Kumagai_Oba_correction_eV": 1.011, "nearest_atoms": ["Ca 1.27 -0.54 0.74", "N 0.57 0.76 -1.05", "O -0.07 1.56 -0.23", "O -0.08 -0.28 -1.53", "O 1.30 1.38 -1.94", "Al -1.76 1.41 1.65", "Al -1.76 -2.04 -0.77", "O 1.19 -1.82 2.57", "O -2.75 -0.87 -1.68", "O -2.74 1.91 0.25", "O 3.56 -0.21 0.30", "O 2.33 -2.63 0.24", "O 2.31 0.66 2.54", "O -0.40 -2.24 0.37", "O -0.43 0.38 2.23", "Al 1.14 3.14 -0.78", "Al 1.14 -0.31 -3.20", "La -4.49 -0.23 0.33", "O -3.06 0.66 2.56", "O -3.04 -2.67 0.25", "O 2.39 2.31 0.32", "O 2.37 -1.09 -2.04", "La -1.91 1.47 -2.07", "La -1.68 -1.85 2.61", "Al 1.01 -3.33 1.42", "Al 1.01 -0.23 3.60"], "next_state_found": {"method": "HSE06", "higher_by_eV": {"HSE06": 0.24}, "net_spin_μB": 1, "structure": "One N lies between the sites, with 3 O at 1.39 to 1.41 Å, 1 Al at 2.20 Å, 1 Ca at 2.21 Å and 1 La at 2.99 Å. One Ca lies 0.64 Å from a 12-fold site of La, with 1 N at 2.21 Å, 8 O at 2.24 to 2.65 Å and 1 Al at 2.83 Å. A 6-fold site of O is empty, 2.68 Å from the N and 3.10 Å from the Ca. Those two atoms are 2.21 Å apart. Of the host's other atoms, these have drawn apart: Al–O from 1.90 to 2.51 Å. Its largest moments, in μB, are 0.63 on O and 0.15 on O."}}, {"method": "HSE06", "charge": 4, "stable_for_fermi_levels_eV": [0.11, 0.58], "net_spin_μB": 0, "structure": "One N lies between the sites, with 3 O at 1.39 to 1.41 Å, 1 Al at 2.19 Å, 1 Ca at 2.21 Å and 1 La at 2.98 Å. One Ca lies 0.62 Å from a 12-fold site of La, with 1 N at 2.21 Å, 8 O at 2.22 to 2.70 Å and 1 Al at 2.81 Å. A 6-fold site of O is empty, 2.68 Å from the N and 3.06 Å from the Ca. Those two atoms are 2.21 Å apart. Of the host's other atoms, these have drawn apart: Al–O from 1.90 to 2.51 Å.", "energy_eV": {"HSE06": 4621.199}, "of_which_Kumagai_Oba_correction_eV": 0.561, "nearest_atoms": ["N -0.65 0.80 0.75", "Ca 1.30 -0.23 0.79", "O -1.88 0.26 0.42", "O -0.78 2.16 0.49", "O -0.63 0.77 2.16", "Al -2.00 -1.64 -0.42", "Al 0.91 0.15 -2.72", "Al -2.21 1.84 1.90", "O 3.50 0.05 0.65", "O 2.14 -2.37 0.58", "O -2.95 -0.70 -1.68", "O -0.67 0.79 -3.53", "O 0.97 -1.50 2.86", "O 2.06 -0.75 -1.56", "O 0.55 -1.49 -3.56", "O 2.20 0.82 2.93", "O -0.56 -2.03 0.62", "O -1.66 -2.98 -1.57", "O 0.87 1.61 -1.60", "La -2.02 1.73 -1.73", "O 2.02 2.37 0.75", "La -1.94 -1.53 -3.81", "Al 3.49 -1.51 -0.45", "La 0.85 -3.12 -1.52", "Al 3.47 1.60 1.74", "Al 0.80 -3.03 1.73"], "next_state_found": {"method": "HSE06", "higher_by_eV": {"HSE06": 0.15}, "net_spin_μB": 0, "structure": "One N lies between the sites, with 2 O at 1.24 to 1.25 Å, 1 Ca at 2.34 Å and 1 La at 2.60 Å. One Ca lies 0.59 Å from a 12-fold site of La, with 8 O at 2.26 to 2.76 Å, 1 N at 2.34 Å and 1 Al at 2.84 Å. A 6-fold site of O is empty, 2.11 Å from the N and 2.88 Å from the Ca. Those two atoms are 2.34 Å apart."}}, {"method": "HSE06", "charge": 3, "stable_for_fermi_levels_eV": [0.58, 1.4], "net_spin_μB": 1, "structure": "One N lies between the sites, with 2 O at 1.34 Å, 1 Ca at 2.31 Å and 1 La at 2.51 Å. One Ca lies 0.53 Å from a 12-fold site of La, with 8 O at 2.29 to 2.80 Å, 1 N at 2.31 Å and 2 Al at 2.91 to 2.95 Å. A 6-fold site of O is empty, 1.97 Å from the N and 2.88 Å from the Ca. Those two atoms are 2.31 Å apart. Its largest moments, in μB, are 0.54 on N, 0.18 on O and 0.18 on O.", "energy_eV": {"HSE06": 4621.782}, "of_which_Kumagai_Oba_correction_eV": 0.213, "nearest_atoms": ["N -0.81 -0.45 -0.51", "Ca 1.27 -0.92 0.37", "O -1.80 -0.95 0.23", "O -0.61 -1.29 -1.54", "Al 0.94 2.34 -1.06", "Al -2.01 0.79 1.45", "O 3.56 -0.92 0.31", "O 0.79 -2.28 2.21", "O 2.03 1.37 0.10", "O -0.51 0.15 2.25", "O 2.20 0.03 2.43", "Al -1.99 -2.58 -0.96", "O 2.12 -3.23 0.06", "O 0.65 3.59 0.32", "La -2.05 0.87 -2.25", "O -3.00 1.38 0.03", "O 2.16 -1.45 -1.97", "O -1.78 2.44 2.11", "O -0.60 3.02 -1.88", "La 0.85 2.29 2.39", "O 0.88 0.91 -2.25", "Al 3.50 0.74 1.25", "La -1.92 3.92 0.13", "Al 3.49 -2.36 -0.94", "O -0.64 -3.34 0.09", "O -3.18 -1.49 -1.96"], "next_state_found": {"method": "HSE06", "higher_by_eV": {"HSE06": 0.35}, "net_spin_μB": 1, "structure": "One N lies 0.97 Å from a 6-fold site of O, with 2 O at 1.34 Å, 1 Ca at 2.43 Å and 2 La at 2.74 to 3.15 Å. One Ca lies 0.49 Å from a 12-fold site of La, with 8 O at 2.29 to 2.51 Å, 1 N at 2.43 Å and 2 Al at 2.93 Å. Those two atoms are 2.43 Å apart. Of the host's other atoms, these have drawn apart: Al–O from 1.90 to 2.58 Å and Al–O from 1.90 to 2.59 Å. Its largest moments, in μB, are 0.57 on N, 0.18 on O and 0.18 on O."}}, {"method": "HSE06", "charge": 2, "stable_for_fermi_levels_eV": [1.4, 1.44], "net_spin_μB": 0, "structure": "One N lies between the sites, with 2 O at 1.47 to 1.48 Å, 1 Al at 1.84 Å, 1 Ca at 2.29 Å and 2 La at 3.16 to 3.19 Å. One Ca lies 0.43 Å from a 12-fold site of La, with 1 N at 2.29 Å, 10 O at 2.33 to 3.00 Å and 1 Al at 2.87 Å. A 6-fold site of O is empty, 1.54 Å from the N and 2.93 Å from the Ca. Those two atoms are 2.29 Å apart.", "energy_eV": {"HSE06": 4623.186}, "of_which_Kumagai_Oba_correction_eV": 0.016, "nearest_atoms": ["N 0.45 -0.58 0.45", "Ca 0.45 1.59 -0.28", "O 1.74 -1.15 0.02", "O 0.57 -0.45 1.92", "Al 0.34 -2.32 1.06", "Al -2.45 -0.30 -1.37", "O -0.91 3.48 -0.12", "O 0.47 2.72 -2.33", "O 1.79 3.68 -0.18", "O -2.08 -1.96 -2.17", "O -3.40 -1.24 -0.06", "O 2.95 1.26 -0.26", "O 1.61 2.08 1.96", "O -1.18 -2.56 1.89", "O 0.17 -3.39 -0.32", "O -1.08 0.45 -2.38", "O -2.42 1.17 -0.23", "O 1.62 0.23 -2.38", "La 0.40 -1.91 -2.45", "O -1.08 1.79 2.03", "La -2.38 -0.30 2.07", "Al 0.36 4.29 -1.27", "La -2.40 -3.54 -0.20", "Al 3.03 2.73 0.91", "O 1.57 -3.03 2.05", "Al 3.06 -0.29 -1.29"], "next_state_found": {"method": "HSE06", "higher_by_eV": {"HSE06": 0.32}, "net_spin_μB": 0, "structure": "One N lies between the sites, with 2 O at 1.46 Å, 1 Ca at 2.26 Å and 1 La at 2.41 Å. One Ca lies 0.48 Å from a 12-fold site of La, with 1 N at 2.26 Å, 9 O at 2.33 to 2.87 Å and 2 Al at 2.96 to 3.00 Å. A 6-fold site of O is empty, 1.84 Å from the N and 2.89 Å from the Ca. Those two atoms are 2.26 Å apart."}}, {"method": "HSE06", "charge": 1, "stable_for_fermi_levels_eV": [1.44, 1.73], "net_spin_μB": 1, "structure": "One Ca lies 0.36 Å from a 12-fold site of La, with 9 O at 2.30 to 2.97 Å, 1 N at 2.84 Å and 1 Al at 2.97 Å. One N lies on a 6-fold site of O, with 1 O at 1.38 Å, 2 Al at 1.99 to 2.03 Å, 2 La at 2.70 to 2.85 Å and 1 Ca at 2.84 Å. One O lies between the sites, with 1 N at 1.38 Å, 1 Al at 1.90 Å, 1 Ca at 2.30 Å and 1 La at 2.51 Å. A 6-fold site of O is empty, 2.84 Å from the Ca, 2.51 Å from the N and 1.20 Å from the O. Its largest moments, in μB, are 0.67 on N and 0.20 on O.", "energy_eV": {"HSE06": 4624.626}, "of_which_Kumagai_Oba_correction_eV": -0.055, "nearest_atoms": ["Ca 1.05 1.26 0.85", "N -0.48 0.30 -1.34", "O -0.17 -0.39 -0.19", "Al -2.05 -0.52 -0.44", "Al 0.95 1.02 -2.58", "Al 1.01 -2.17 1.87", "O 3.40 1.02 0.67", "O 2.14 1.93 2.89", "O -0.42 3.19 0.67", "O -0.61 -2.62 2.71", "La 0.96 -2.15 -1.57", "O 0.63 -3.51 0.61", "O 2.28 3.49 0.72", "O -2.14 1.03 0.64", "O -1.63 -2.08 -1.46", "O -2.95 -1.50 0.77", "O 0.99 -0.56 2.79", "O -0.57 1.63 2.86", "O 1.08 2.55 -1.49", "La -1.85 2.62 -1.47", "O 2.21 0.04 -1.60", "O 0.65 -0.53 -3.69", "O 2.32 -1.51 0.72", "O -0.43 1.90 -3.57", "La -1.85 -0.48 2.93", "La -1.85 -0.55 -3.74"], "next_state_found": {"method": "HSE06", "higher_by_eV": {"HSE06": 0.04}, "net_spin_μB": 1, "structure": "One O lies between the sites, with 1 N at 1.38 Å, 1 Al at 1.90 Å, 1 Ca at 2.30 Å and 1 La at 2.51 Å. One Ca lies 0.36 Å from a 12-fold site of La, with 8 O at 2.30 to 2.67 Å, 1 N at 2.85 Å and 1 Al at 2.97 Å. One N lies on a 6-fold site of O, with 1 O at 1.38 Å, 2 Al at 1.99 to 2.03 Å, 2 La at 2.70 to 2.85 Å and 1 Ca at 2.85 Å. A 6-fold site of O is empty, 1.39 Å from the O, 2.99 Å from the Ca and 2.67 Å from the N. Its largest moments, in μB, are 0.67 on N and 0.20 on O."}}, {"method": "HSE06", "charge": 0, "stable_for_fermi_levels_eV": null, "net_spin_μB": 0, "structure": "One Ca lies on a 12-fold site of La, with 9 O at 2.26 to 2.84 Å and 1 N at 2.78 Å. One N lies on a 6-fold site of O, with 1 O at 1.55 Å, 2 Al at 1.94 to 1.99 Å, 3 La at 2.63 to 2.75 Å and 1 Ca at 2.78 Å. One O lies between the sites, with 1 N at 1.55 Å, 1 Al at 1.85 Å, 1 Ca at 2.26 Å and 1 La at 2.40 Å. A 6-fold site of O is empty, 2.77 Å from the Ca, 2.52 Å from the N and 1.03 Å from the O.", "energy_eV": {"HSE06": 4626.481}, "of_which_Kumagai_Oba_correction_eV": 0}, {"method": "HSE06", "charge": -1, "stable_for_fermi_levels_eV": [1.73, 2.18], "net_spin_μB": 1, "structure": "One Ca lies on a 12-fold site of La, with 11 O at 2.46 to 2.98 Å and 1 N at 2.76 Å. One N lies on a 6-fold site of O, with 2 Al at 1.93 Å, 2 La at 2.52 to 2.69 Å and 1 Ca at 2.76 Å. Those two atoms are 2.76 Å apart. Its largest moments, in μB, are 0.80 on N.", "energy_eV": {"HSE06": 4628.088}, "of_which_Kumagai_Oba_correction_eV": 0.18, "nearest_atoms": ["Ca -0.07 0.79 -1.12", "N 0.07 -0.79 1.12", "Al -0.08 -2.36 0.01", "Al -0.08 0.79 2.22", "O -1.32 2.91 -1.05", "O 2.40 0.75 -1.05", "O -1.30 -1.38 -1.05", "La 2.59 -0.77 1.07", "O 0.10 2.31 -3.26", "O 1.17 -0.19 -3.26", "O -1.54 0.14 -3.27", "O 1.35 0.13 3.30", "La -0.11 -2.34 3.32", "O -1.53 1.38 1.16", "O 1.14 -3.29 1.14", "O -1.33 -0.15 3.38", "O -1.56 -3.02 1.08", "O 1.40 -1.80 -1.09", "La -2.72 -0.80 1.12", "O 1.19 1.76 1.18", "O 1.37 3.27 -1.07", "O -2.97 0.76 -1.06", "Al -0.08 0.76 -4.32", "Al -0.09 3.83 -2.14", "Al 2.59 -0.79 -2.15", "Al 2.58 2.30 0.03"]}, {"method": "HSE06", "charge": -2, "stable_for_fermi_levels_eV": [2.18, 5.46], "net_spin_μB": 0, "structure": "One N lies on a 6-fold site of O, with 2 Al at 1.89 Å and 3 La at 2.41 to 2.57 Å. One Ca lies on a 12-fold site of La, with 11 O at 2.50 to 2.96 Å and 1 N at 2.79 Å. Those two atoms are 2.79 Å apart.", "energy_eV": {"HSE06": 4630.269}, "of_which_Kumagai_Oba_correction_eV": 0.482, "nearest_atoms": ["N -1.40 0.00 0.00", "Ca 1.40 0.00 0.00", "Al -1.18 -1.54 -1.08", "Al -1.18 1.54 1.08", "La -3.81 0.00 0.00", "O 0.26 2.23 0.03", "O 0.26 -2.23 -0.03", "O 3.95 0.00 0.00", "La -1.15 -1.48 2.09", "La -1.15 1.48 -2.09", "O 1.67 -1.54 2.18", "O 1.67 1.55 -2.19", "O 0.07 -0.68 -2.25", "O 0.07 0.68 2.25", "O -2.63 -0.98 -2.25", "O -2.63 0.99 2.25", "O -2.46 2.55 0.04", "O -2.46 -2.55 -0.04", "O 2.76 -0.95 -2.23", "O 2.76 0.96 2.23", "O 2.94 2.52 0.01", "O 2.94 -2.52 -0.01", "Al 1.49 -0.01 -3.27", "Al 1.49 0.01 3.27", "Al 1.49 -3.09 1.08", "Al 1.49 3.09 -1.08"]}], "search": {"charges_tried": [-4, -3, -2, -1, 0, 1, 2, 3, 4, 5, 6, 7, 8], "r2SCAN_relaxations_in_the_small_cell": 685, "r2SCAN_relaxations_in_the_main_cell": 81, "HSE06_relaxations": 40}, "host_crystal": {"lattice": "relaxed in r²SCAN", "primitive_cell_Å": ["-2.6840 1.5496 4.3700", "-2.6840 -1.5496 -4.3700", "0.0000 -3.0992 4.3700"], "atoms_Å": ["La -2.6840 -1.5496 -1.0925", "La -2.6840 -1.5496 5.4625", "Al 0.0000 0.0000 0.0000", "Al -2.6840 -1.5496 2.1850", "O -2.8458 0.0000 3.2775", "O -2.5221 -3.0992 1.0925", "O -3.9450 -2.4646 3.2775", "O -1.4229 -0.6346 1.0925", "O -1.2610 -2.1842 3.2775", "O -4.1069 -0.9150 1.0925"], "static_permittivity_in_r2SCAN_xx_yy_zz": [25.7, 25.7, 28.8], "supercells": {"small": {"atoms": 80, "nearest_image_Å": 10.7}, "main": {"atoms": 160, "nearest_image_Å": 13.1, "matrix": [[-1, 1, -1], [-1, 1, 3], [3, 1, -1]], "k_point": [0.23, -0.23, -0.25]}, "large": {"atoms": 330, "nearest_image_Å": 16.1}}}, "notes_on_the_results": {"notes_with_values_in_HSE06_unless_they_name_another_method": ["Ca_La–N_O(+6) fits a point charge poorly, so its correction may be off by 0.2 eV, by a rough estimate.", "Ca_La–N_O(+5) fits a point charge poorly, so its correction may be off by 0.2 eV, by a rough estimate.", "Ca_La–N_O(+1) has more of the host's atoms off their sites than at -2, so its further carriers may be held by the rearranged host as much as by the defect.", "Ca_La–N_O(0) has another spin within 0.1 eV, so its spin is undecided.", "Ca_La–N_O(0) has more of the host's atoms off their sites than at -2, so its further carriers may be held by the rearranged host as much as by the defect.", "N_O(+4) was, in HSE06, 0.27 eV lower in a cell that had distorted as a whole, which isn't counted.", "N_O(+2) has more of the host's atoms off their sites than at -1, so its further carriers may be held by the rearranged host as much as by the defect."]}, "run_times": ["search of many r²SCAN relaxations, four at a time, in the small cell, 15 runs (80 atoms): 444 to 2,311 s each on 16 vCPUs (AMD EPYC).", "r²SCAN relaxation, in the main cell, 86 runs: 46 to 390 s each on 8 vCPUs (AMD EPYC, Intel Xeon).", "HSE06 band edges, in the primitive cell (10 atoms): 12 s on 32 vCPUs (AMD EPYC).", "r²SCAN band edges, in the primitive cell, 2 runs (10 atoms): 6 to 11 s each on 32 vCPUs (AMD EPYC).", "HSE06 relaxation, in the main cell, 41 runs: 6 to 27 s each on one H100.", "r²SCAN relaxation, in the large cell, 9 runs: 5 to 16 s each on one H100.", "PBE0 relaxation, in the main cell, 9 runs: 6 to 13 s each on one H100.", "PBE0 band edges, in the primitive cell (10 atoms): 12 s on 32 vCPUs (AMD EPYC).", "HSE06 band edges, in the primitive cell (10 atoms): 35 s on 16 vCPUs (Intel Xeon).", "PBE0 band edges, in the primitive cell (10 atoms): 26 s on 16 vCPUs (Intel Xeon)."]}